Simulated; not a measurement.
{"formula": "MgPdPtZn", "space_group": "F-43m", "property": "plasma frequency and Fermi velocity", "method": {"name": "r²SCAN", "program": "The DFT code and BoltzTraP2 26.3.1", "known_error": "In our tests on 28 metals, its plasma frequencies missed the measured ones by 13% in the median and were mostly too high, most of all in the magnets Fe and FeSn, at 1.7 and 2.6 times the measured."}, "notes": ["BoltzTraP2 interpolated the bands from 120 irreducible k-points. The sums over the Fermi surface are at 300 K, without spin–orbit coupling. The plasma frequency is Drude's, unscreened. All electrons are taken to have one mean free path λ, which isn't calculated. Correlations that make electrons heavier are left out."], "structure": {"cell": {"a": 6.169}, "sites": [["Mg", "4a", 0, 0, 0], ["Pd", "4c", 0.25, 0.25, 0.25], ["Pt", "4d", 0.75, 0.75, 0.75], ["Zn", "4b", 0.5, 0.5, 0.5]], "relaxed_in": "r²SCAN", "starting_structure": "a calculated one from the Alexandria database"}, "values": {"plasma_frequency_eV": 6.92, "rms_fermi_velocity_1e5_m_per_s": 8.86, "resistivity_times_mean_free_path_1e-16_ohm_m2": 9.81}, "ground_state": {"method": "r²SCAN", "program": "dft", "energy_above_hull_meV_per_atom": 34, "magnetic_order": "none"}, "notes_on_the_results": {"notes": ["On their own k-mesh, these sums have 0.34 states per eV and atom at the Fermi level."]}, "run_times": {"this_property": ["r²SCAN single point with band energies, 3 runs (4 atoms, 9×9×9 k-mesh): from 10 s (bands at 56 k-points) to 18 s (bands at 320 k-points) on 4 vCPUs (Intel Xeon), summing to 40 s.", "BoltzTraP2, band interpolation and Boltzmann transport, 2 runs (4 atoms, 3 bands): 9 s (120 irreducible k-points) and 13 s (56 irreducible k-points) on 4 vCPUs (AMD EPYC).", "Together these used 4.1 vCPU-minutes."]}}